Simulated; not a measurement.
{"formula": "CaMgO2", "space_group": "Pnma", "property": "electric field gradients and quadrupole couplings", "method": {"name": "r²SCAN", "program": "dft", "known_error": "In our tests on 74 crystals, 83 quadrupole couplings of various elements lay typically 10% from the measured ones, and within 25% four times in five, though small ones can be far off."}, "notes": ["The gradients are for atoms at rest. Vzz is the tensor's principal value of largest size. A coupling is the size of eQVzz/h, for the isotope's tabulated quadrupole moment Q (Stone, IAEA, INDC(NDS)-0833, 2021). A site's number counts its element's sites in the structure's order.", "The remaining notes are on the crystal's structure and ground state.", "The gap in r²SCAN is typically 20 to 30% too narrow, by our tests."], "structure": {"cell": {"a": 5.503, "b": 3.222, "c": 10.611}, "sites": [["Ca", "4c", 0.095, 0.25, 0.1413], ["Mg", "4c", 0.4057, 0.25, 0.8918], ["O", "4c", 0.1436, 0.25, 0.7526], ["O", "4c", 0.223, 0.25, 0.4856]], "relaxed_in": "r²SCAN", "starting_structure": "a calculated one from the Open Quantum Materials Database"}, "values": {"sites": {"Ca": {"Vzz_1e21_V_per_m2": 1.62, "asymmetry": 0.45, "isotope": "43Ca", "quadrupole_coupling_size_MHz": 1.6, "highest_NQR_line_MHz": 0.335}, "Mg": {"Vzz_1e21_V_per_m2": -1.02, "asymmetry": 0.74, "Vzz_axis": "at 15° to its shortest bond (to O)", "isotope": "25Mg", "quadrupole_coupling_size_MHz": 4.93, "highest_NQR_line_MHz": 1.36}, "O1": {"Vzz_1e21_V_per_m2": -2.62, "asymmetry": 0.15, "isotope": "17O", "quadrupole_coupling_size_MHz": 1.62, "highest_NQR_line_MHz": 0.485}, "O2": {"Vzz_1e21_V_per_m2": -1.29, "asymmetry": 0.74, "isotope": "17O", "quadrupole_coupling_size_MHz": 0.799, "highest_NQR_line_MHz": 0.221}}}, "ground_state": {"method": "r²SCAN", "program": "dft", "energy_above_hull_meV_per_atom": 102, "magnetic_order": "none"}, "run_times": {"this_property": ["r²SCAN single point with electric field gradients (16 atoms, 216 k-points): 12 s on 4 vCPUs (AMD EPYC)."]}}